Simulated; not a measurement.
{"formula": "Ba4GaI2Br", "space_group": "P2/m", "property": "electric field gradients and quadrupole couplings", "method": {"name": "r²SCAN+rVV10", "program": "dft", "known_error": "In our tests on 74 crystals, 83 quadrupole couplings of various elements lay typically 10% from the measured ones, and within 25% four times in five, though small ones can be far off."}, "notes": ["The gradients are for atoms at rest. Vzz is the tensor's principal value of largest size. A coupling is the size of eQVzz/h, for the isotope's tabulated quadrupole moment Q (Stone, IAEA, INDC(NDS)-0833, 2021). A site's number counts its element's sites in the structure's order.", "Spin–orbit coupling is left out, which can move the gradients at and beside I. In our tests it moved some heavy elements' by next to nothing, and Bi's in Bi₂Se₃ by over half.", "At Ba1, Ba2, Ga, I1 and I2, a coarser mesh of k-points may change the gradient by up to a quarter, or by 0.04 × 10²¹ V/m² where it is small."], "structure": {"cell": {"a": 8.4, "b": 4.686, "c": 8.786, "beta": 107.71}, "sites": [["Ba", "2m", 0.2463, 0, 0.7764], ["Ba", "2n", 0.2336, 0.5, 0.2241], ["Ga", "1a", 0, 0, 0], ["I", "1f", 0, 0.5, 0.5], ["I", "1g", 0.5, 0, 0.5], ["Br", "1e", 0.5, 0.5, 0]], "relaxed_in": "r²SCAN+rVV10", "starting_structure": "a calculated one from the Alexandria database"}, "values": {"sites": {"Ba1": {"Vzz_1e21_V_per_m2": -7.62, "asymmetry": 0.34, "isotope": "137Ba", "quadrupole_coupling_size_MHz": 43.5, "highest_NQR_line_MHz": 22.2}, "Ba2": {"Vzz_1e21_V_per_m2": 7.19, "asymmetry": 0.22, "isotope": "137Ba", "quadrupole_coupling_size_MHz": 41.0, "highest_NQR_line_MHz": 20.7}, "Ga": {"Vzz_1e21_V_per_m2": 7.72, "asymmetry": 0.33, "isotope": "69Ga", "quadrupole_coupling_size_MHz": 31.9, "highest_NQR_line_MHz": 16.3}, "I1": {"Vzz_1e21_V_per_m2": 5.11, "asymmetry": 0.65, "isotope": "127I", "quadrupole_coupling_size_MHz": 85.0, "highest_NQR_line_MHz": 23.8}, "I2": {"Vzz_1e21_V_per_m2": 5.05, "asymmetry": 0.78, "isotope": "127I", "quadrupole_coupling_size_MHz": 84.1, "highest_NQR_line_MHz": 23.1}, "Br": {"Vzz_1e21_V_per_m2": -3.56, "asymmetry": 0.56, "Vzz_axis": "at 70° to its shortest bond (to Ba)", "isotope": "79Br", "quadrupole_coupling_size_MHz": 26.6, "highest_NQR_line_MHz": 14.0}}}, "ground_state": {"method": "r²SCAN+rVV10", "program": "dft", "energy_above_hull_meV_per_atom": 17, "magnetic_order": "none"}, "notes_on_the_results": {"notes": ["By Löwdin's projections, Br's p orbital along the axis of Vzz holds 1.79 electrons, and the two across it 1.78 each on average. These counts move charge from anions to cations, so they compare only between sites with like neighbours, and to about 0.03 electron. In our tests an imbalance of under 0.2 electron followed the gradient poorly."]}, "run_times": {"this_property": ["r²SCAN+rVV10 single point with electric field gradients, 2 runs (8 atoms): 18 s (560 k-points) and 58 s (1,170 k-points) on 16 vCPUs.", "r²SCAN+rVV10 single point (8 atoms, 280 k-points): 20 s on 16 vCPUs (Intel Xeon).", "Together these used 26 vCPU-minutes."]}}